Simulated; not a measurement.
{"material": "amorphous Ge₂₅Se₃₈Te₃₇", "nominal_atomic_percent": {"Ge": 25.0, "Se": 38.0, "Te": 37.0}, "how_its_cells_were_made": "A learned potential (a NEP) cooled 6 melts of about 100 atoms (starting temperature 1200 K) at 0.7 K/ps, under 0.3 GPa, and another, PET-MAD, annealed them. VASP, in r²SCAN+rVV10 without spin, then relaxed each glass's atoms and volume at 0 K. The melts were cooled under a load, which was chosen to bring six trial glasses near their measured densities. So fast a quench leaves more disorder than a real glass has, and the composition may really crystallise or unmix.", "cell": "Number 5 of 6. One cell's values scatter about the glass's.", "atoms_in_the_cell": {"Ge": 25, "Se": 38, "Te": 37}, "structure": {"method": "A learned potential's quench, last relaxed in r²SCAN+rVV10 by our DFT code.", "cubic_cell_side_angstrom": 14.945, "positions_angstrom": {"Ge": [[14.68, 11.48, 3.59], [8.23, 5.69, 6.79], [13.17, 14.09, 14.15], [13.0, 5.38, 10.62], [9.17, 13.63, 2.8], [7.47, 6.05, 3.55], [6.29, 0.31, 7.88], [12.53, 12.56, 1.15], [10.38, 6.99, 1.31], [0.15, 5.54, 12.91], [8.93, 8.6, 13.26], [10.35, 11.78, 5.7], [3.47, 11.14, 14.68], [0.83, 9.04, 12.86], [3.53, 10.58, 11.02], [2.58, 9.99, 3.08], [2.65, 4.29, 5.52], [0.34, 1.68, 5.95], [12.55, 10.68, 12.76], [6.04, 6.0, 12.51], [5.37, 5.31, 0.49], [12.98, 9.54, 6.69], [2.67, 7.32, 5.66], [10.68, 5.42, 8.55], [3.77, 0.99, 6.16]], "Se": [[0.47, 1.99, 3.58], [2.63, 8.42, 11.4], [10.53, 6.18, 6.32], [0.36, 5.92, 10.56], [1.12, 3.56, 7.19], [0.41, 9.12, 3.08], [7.02, 7.7, 6.81], [4.75, 2.16, 7.99], [1.74, 14.79, 6.53], [3.62, 2.48, 4.3], [11.54, 9.91, 4.8], [10.97, 13.62, 4.35], [2.18, 12.3, 3.32], [1.62, 5.88, 4.06], [1.54, 3.72, 13.36], [12.34, 3.78, 8.99], [3.89, 9.31, 1.21], [12.88, 10.37, 0.12], [7.31, 4.28, 5.14], [1.2, 11.13, 13.97], [7.97, 8.16, 4.64], [7.38, 4.97, 14.19], [5.45, 14.31, 5.84], [9.14, 5.11, 2.17], [12.86, 4.65, 12.87], [11.39, 7.08, 10.13], [4.25, 6.73, 13.91], [11.8, 1.13, 14.12], [10.61, 7.03, 13.88], [3.94, 9.18, 4.9], [5.37, 6.45, 2.56], [13.89, 9.21, 11.44], [5.0, 11.18, 12.83], [8.45, 4.69, 8.91], [4.16, 3.26, 0.79], [4.25, 5.72, 6.49], [0.5, 7.32, 14.46], [11.15, 12.38, 7.86]], "Te": [[7.77, 11.69, 5.96], [13.03, 13.04, 11.8], [0.55, 0.28, 14.66], [5.06, 10.01, 8.94], [12.85, 1.07, 6.54], [2.14, 14.37, 12.6], [7.48, 7.77, 11.29], [1.82, 12.26, 9.99], [13.6, 14.64, 8.81], [11.43, 9.99, 8.77], [7.33, 9.17, 0.25], [7.19, 11.65, 9.72], [12.89, 2.04, 3.09], [5.78, 2.17, 11.95], [5.84, 13.99, 10.14], [9.51, 0.05, 13.8], [2.61, 11.11, 7.52], [7.19, 12.01, 3.31], [6.16, 14.34, 14.45], [8.79, 0.95, 7.54], [14.32, 1.65, 10.62], [12.73, 6.61, 2.36], [13.74, 7.06, 6.48], [9.37, 9.25, 2.09], [12.9, 4.1, 1.25], [1.09, 7.72, 7.72], [14.77, 11.49, 6.45], [9.87, 12.65, 0.44], [9.55, 0.36, 10.09], [6.32, 1.19, 1.61], [1.78, 4.12, 0.92], [10.01, 10.68, 12.11], [5.1, 4.46, 10.61], [4.0, 13.3, 1.12], [8.84, 1.23, 2.7], [2.08, 1.39, 10.64], [8.56, 2.39, 11.69]]}}, "density": {"method": "The volume that VASP's r²SCAN+rVV10 gave after the learned potential's quench.", "known_error": "It was about 4% under the measured density in 32 chalcogenide glasses and films.", "g_per_cm3": 4.74}, "thermal_conductivity": {"method": "Calculated by the harmonic theory of Allen and Feldman, in r²SCAN+rVV10 without spin, by our plane-wave PAW DFT code. That relaxed the cell's atoms again at its volume, to 0.003 eV/Å, and found its force constants by perturbation theory, at 300 eV and Γ. They were interpolated to 4×4×4 wavevectors, with the long-ranged forces of the Born charges. A mode's diffusivity sums its couplings to the others by the heat flux, and we gave that sum's delta function a Gaussian's standard deviation of 0.33 meV, which is four spacings of the lower half of the modes. The modes have Bose–Einstein statistics, and the structure is frozen at every temperature. Anharmonicity, the long free paths of sound waves, any electrons' heat and a film's interfaces are left out.", "known_error": "It usually reads low, and it failed its check on changes. For about 35 chalcogenide glasses and films at room temperature, it gave a median of about 0.75 of the measured value, and 0.6 to 1.15 for eight in ten. Most bulk selenides read about 0.7, as did Ge₂Sb₂Te₅, the best-measured film, while one laboratory's films and two Te-rich glasses mostly read high. It followed the changes among bulk Ge–Ga–Se glasses, but among like tellurides it did worse than assuming none. Other temperatures are unchecked, and many such glasses soften or crystallise below 600 K.", "at_300_k_w_per_m_k": 0.119, "along_x_y_and_z_at_300_k_w_per_m_k": [0.122, 0.102, 0.132], "by_temperature_w_per_m_k": {"100 K": 0.111, "150 K": 0.115, "200 K": 0.117, "250 K": 0.118, "300 K": 0.119, "400 K": 0.119, "500 K": 0.12, "600 K": 0.12}}, "dielectric_response": {"method": "Perturbation theory in r²SCAN+rVV10 by our DFT code, on one shifted k-point, with the ions' part from the harmonic modes at Γ. One soft mode can dominate that part in a cell.", "known_error": "These weren't checked against measurements, and defect levels in a quenched cell's gap can inflate them. In 99 chalcogenide cells the electronic constant was a median 6% above that of a method in VASP, and the static one 9%. In this cell, the program warned that the k-points may be too few for this response.", "electronic_dielectric_constant": 8.73, "static_dielectric_constant": 12.1, "mean_born_charges_e": {"Ge": 2.26, "Se": -1.3, "Te": -0.19}}, "run_times": ["r²SCAN+rVV10 relaxation, perturbation theory with a field and Allen–Feldman sums in our DFT code (100 atoms): 2,671 s on 16 vCPUs (AMD EPYC)."]}